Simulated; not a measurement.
{"formula": "LaSi", "space_group": "Pnma", "property": "relaxed structure and ground state", "method": {"name": "vdW-DF2", "program": "VASP 6.6.1", "in_general": "The crystal is relaxed with density functional theory in VASP, a plane-wave PAW code, using vdW-DF2, a nonlocal van der Waals functional, with spin. DFT starts from a learned potential's guess (PET-MAD or PET-OMat) where that lies near the starting structure, and from the starting structure too where the guess goes far. A few collinear magnetic orders are tried wherever a moment survives, and the relaxation keeps the starting symmetry unless such an order lowers it. All this is at 0 K, for perfectly ordered crystals, without zero-point energy, spin–orbit coupling or a Hubbard U. VASP gives the energies, forces and stresses, and our own optimiser moves the atoms and the cell, with the stress corrected for the finite cutoff."}, "structure": {"cell": {"a": 8.654, "b": 4.11, "c": 6.208}, "sites": [["La", "4c", 0.1792, 0.25, 0.114], ["Si", "4c", 0.0348, 0.25, 0.619]], "relaxed_in": "vdW-DF2", "starting_structure": "a measured one from the Crystallography Open Database", "before_relaxation": {"space_group": "Pnma", "cell": {"a": 8.38, "b": 3.99, "c": 6.02}, "sites": [["La", "4c", 0.1801, 0.25, 0.1136], ["Si", "4c", 0.0303, 0.25, 0.6087]]}}, "values": {"volume_Å3_per_atom": 27.6, "density_g_per_cm3": 5.02, "formation_energy_eV_per_atom": -0.574, "band_gap_eV": 0.0, "magnetic_order": "none"}, "measured": ["Measured at an unlisted temperature: a = 8.380 Å, b = 3.990 Å and c = 6.020 Å (Raman and Steinfink, Acta Crystallographica 22, 688, 1967; COD 2310388). The relaxed volume is 9.7% larger. In the measured cell, the relaxed fractional coordinates put every atom within 0.08 Å of its measured place. One Si atom's 2 nearest Si in the measured crystal lie at a mean of 2.44 Å, and in the relaxed one the same atoms lie at a mean of 2.60 Å. Either the calculation or the measurement may be at fault, since published coordinates are often much less sure than the cell."], "notes_on_the_results": {"notes": ["Relaxed LaSi: space group Pnma, 8 atoms in the primitive cell, 27.60 Å³ per atom, 5.02 g/cm³", "Neighbours: La has 7 Si at 3.22 to 3.40 Å and 6 La (4 at 3.92 and 2 at 3.98 Å). Si has 2 Si at 2.60 Å (104° apart) and 7 La at 3.22 to 3.40 Å.", "Formation energy: −0.574 eV per atom, from double hcp La (space group P6_3/mmc) and Si (space group Fd-3m).", "Magnetism: no moments. No lower state came from starting with parallel spins.", "Band gap (vdW-DF2): none, so it is a metal. The density of states at the Fermi level, averaged over about 0.1 eV, is 1.00 per eV per atom."]}, "run_times": {"this_calculation": ["VASP, vdW-DF2 single point, 4 runs (8 atoms): from 44 s (108 k-points, light settings) to 1.9 min (210 k-points) on 16 vCPUs (AMD EPYC), summing to 5.1 min.", "The learned potential PET-OMat, finite-difference Hessian to precondition DFT's relaxation (8 atoms): 9 s on 4 vCPUs (AMD EPYC).", "VASP, vdW-DF2 relaxation (8 atoms, 96 k-points, 5 steps): 4.7 min on 16 vCPUs (AMD EPYC).", "VASP, vdW-DF2 single point with band energies (8 atoms, 210 k-points, bands at 126 k-points): 3.3 min on 16 vCPUs (AMD EPYC).", "Together these used 3.5 vCPU-hours."]}}